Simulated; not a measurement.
{"formula": "Mg4Pt2AlGe", "space_group": "P-6m2", "property": "electric field gradients and quadrupole couplings", "method": {"name": "r²SCAN", "program": "dft", "known_error": "In our tests on 74 crystals, 83 quadrupole couplings of various elements lay typically 10% from the measured ones, and within 25% four times in five, though small ones can be far off."}, "notes": ["Spin–orbit coupling is left out, which can move the gradients at and beside Pt. In our tests it moved some heavy elements' by next to nothing, and Bi's in Bi₂Se₃ by over half."], "caution": "Some of these results are doubtful; see the notes after them.", "structure": {"cell": {"a": 4.365, "c": 8.551}, "sites": [["Mg", "2g", 0, 0, 0.3293], ["Mg", "2h", "1/3", "2/3", 0.1644], ["Pt", "1a", 0, 0, 0], ["Pt", "1d", "1/3", "2/3", 0.5], ["Al", "1e", "2/3", "1/3", 0], ["Ge", "1f", "2/3", "1/3", 0.5]], "relaxed_in": "r²SCAN", "starting_structure": "a calculated one from the Open Quantum Materials Database"}, "values": {"sites": null}, "ground_state": {"method": "r²SCAN", "program": "dft", "energy_above_hull_meV_per_atom": 14, "magnetic_order": "none"}, "notes_on_the_results": {"notes": ["The gradients are for atoms at rest. Vzz is the tensor's principal value of largest size, in 10²¹ V/m², and η its asymmetry. A site's number counts its element's sites in the structure's order. None is given as a value, since a gradient at Pt didn't settle.", "The gradient at Pt1 didn't settle, since its Vzz of about −1.03 changes by 0.37 on a coarser mesh of k-points.", "At Pt2, Vzz = +9.38 along c and η = 0.", "By Löwdin's projections, Pt2's d orbitals hold 9.23 electrons, and dxy + dx²−y² − (dxz + dyz)/2 − dz² is −0.06, with z along the axis of Vzz. These counts move charge from anions to cations, so they compare only between sites with like neighbours, and to about 0.03 electron. A positive imbalance makes Vzz more positive, but uneven p orbitals, which aren't counted, often outweigh it.", "Vzz at other sites: Mg1 −0.83, Mg2 −0.06, Al +5.74, Ge +13.6.", "At another element's site that isn't called unsure, a coarser mesh of k-points may change the gradient by up to a quarter, or by 0.04 × 10²¹ V/m² where it is small."]}, "run_times": {"this_property": ["r²SCAN single point with electric field gradients (8 atoms, 3,610 k-points, 800 eV cutoff): 42 s on 16 vCPUs (AMD EPYC).", "r²SCAN single point with electric field gradients (8 atoms, 1,800 k-points, 800 eV cutoff): 87 s on 4 vCPUs (AMD EPYC).", "r²SCAN single point (8 atoms, 726 k-points): 22 s on 4 vCPUs (AMD EPYC).", "Together these used 18 vCPU-minutes."]}}